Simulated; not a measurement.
{"formula": "ZrCoZnAl", "space_group": "F-43m", "property": "Bader charges", "method": {"name": "r²SCAN, with Bader's analysis of the density", "program": "our DFT code", "known_error": "In our tests on over 100 crystals, our DFT code's and VASP's mean charges of an element differed by 0.01 e in the median, and by about 0.3 e at most, in perchlorates, where our DFT code's match a calculation with all the electrons."}, "notes": ["A Bader charge is not an oxidation state: in a salt it's usually smaller, and in an alloy it also counts how the atoms share the space.", "Our own script averages the atoms' charges, and gives any maximum of the density on a bond between two like atoms of a non-metal or metalloid to those atoms.", "Electrons between the atoms, as in an electride, count as an atom's unless the density has a maximum there.", "The remaining notes are on the crystal's structure and ground state.", "r²SCAN puts the magnetic metals Cr, Fe and Co too low in energy beside many of their compounds, so one that has been made can seem unstable, most of all where that element is among its competing phases.", "r²SCAN can give a metal moments that are too large, or that the real one lacks, and can choose the wrong order."], "caution": "The crystal's structure or ground state is in some doubt; see the notes after the results.", "values": {"mean_charges_e": {"Zr": 1.33, "Co": -1.43, "Zn": -0.85, "Al": 0.96}, "mean_basin_volumes_Å3": {"Zr": 13.8, "Co": 18.5, "Zn": 16.7, "Al": 10.8}}, "structure": {"cell": {"a": 6.209}, "sites": [["Zr", "4a", 0, 0, 0], ["Co", "4c", 0.25, 0.25, 0.25], ["Zn", "4d", 0.75, 0.75, 0.75], ["Al", "4b", 0.5, 0.5, 0.5]], "relaxed_in": "r²SCAN", "starting_structure": "a calculated one from the Open Quantum Materials Database"}, "ground_state": {"method": "r²SCAN", "program": "our DFT code", "energy_above_hull_meV_per_atom": 109, "magnetic_order": "antiferromagnetic"}, "notes_on_the_results": {"notes": ["The remaining notes are on the crystal's structure and ground state.", "In its magnetic order, a distortion strains the crystal by up to 0.3% and shifts atoms by up to 0.01 Å, which is averaged out in the structure that is given."]}, "run_times": {"this_property": ["Our DFT code, r²SCAN single point with Bader charges (8 atoms, 864 k-points, spin-polarised): 43 s on 16 vCPUs (Intel Xeon)."]}}